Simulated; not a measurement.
{"formula": "FrCaAsO4", "space_group": "P2_1/m", "property": "relaxed structure and formation energy", "method": {"name": "r²SCAN", "program": "dft", "known_error": "On oxides and halides in our tests, it missed measured formation enthalpies by 0.07 eV per atom and volumes by 1% on average."}, "notes": ["DFT took every step of the relaxation. No distortion of lower symmetry was looked for, except any that an order of spins or orbitals brings, so the crystal may be unstable against one.", "The values with spin–orbit coupling rest on a further run, with no atom moved. All the others leave it out.", "The hull is built from a list of measured and predicted phases of these elements, in the same method. Most of those were relaxed by a learned potential and then loosely by DFT, which in a few left the potential's cell as it was.", "A label such as O1 counts that element's sites, in the structure's order.", "Our list of phases has no other structure of this formula, so none was compared.", "Nearly all the compounds of Fr from which the hull is built are copies of like elements' compounds, so a missing competing phase is likelier than usual.", "Francium has no stable isotope, so this crystal is radioactive.", "The gap in r²SCAN is typically 20 to 30% too narrow, by our tests."], "structure": {"cell": {"a": 5.821, "b": 5.979, "c": 8.103, "beta": 107.72}, "sites": [["Fr", "2e", 0.2076, 0.25, 0.4343], ["Ca", "2e", 0.2894, 0.25, 0.961], ["As", "2e", 0.746, 0.25, 0.8537], ["O", "2e", 0.9132, 0.25, 0.7157], ["O", "2e", 0.9429, 0.25, 0.0556], ["O", "4f", 0.4456, 0.5283, 0.1705]], "relaxed_in": "r²SCAN", "before_relaxation": {"source": "a guess, made by putting other elements into another crystal's structure, with its cell estimated from like compounds, by learned potentials and a fit to DFT's volumes", "space_group": "P2_1/m", "cell": {"a": 5.846, "b": 6.018, "c": 7.945, "beta": 107.09}, "sites": [["Fr", "2e", 0.2066, 0.25, 0.4376], ["Ca", "2e", 0.2907, 0.25, 0.9613], ["As", "2e", 0.7473, 0.25, 0.8485], ["O", "2e", 0.9177, 0.25, 0.7073], ["O", "2e", 0.9408, 0.25, 0.0563], ["O", "4f", 0.4459, 0.5277, 0.1777]]}}, "values": {"formation_energy_eV_per_atom": -2.225, "energy_above_hull_meV_per_atom": 0, "band_gap_eV": 4.45, "gap_is_direct": true, "least_direct_gap_eV": 4.45, "density_g_per_cm3": 4.97, "volume_Å3_per_atom": 19.19, "magnetic_order": "none", "formation_energy_with_spin_orbit_eV_per_atom": -2.225, "band_gap_with_spin_orbit_eV": 4.46, "least_direct_gap_with_spin_orbit_eV": 4.46, "dimensions_of_bonding": 3, "is_polar": false, "nearest_neighbours_Å": {"As–O": 1.69, "Ca–O": 2.35, "Fr–O": 2.99}, "neighbours": {"Fr": "8 O at 2.99 to 3.49 Å [1 more O at 4.05 Å]", "Ca": "6 O at 2.35 to 2.50 Å [distorted CaO₆ trigonal prism; 2 more O at 3.27 Å]", "As": "4 O (2 at 1.69 and 2 at 1.70 Å) [AsO₄ tetrahedron, angles 102 to 114°]", "O1": "1 As at 1.69 Å, 1 Ca at 2.47 Å and 3 Fr (2 at 3.22 and 1 at 3.24 Å)", "O2": "1 As at 1.69 Å, 1 Ca at 2.37 Å and 1 Fr at 2.99 Å", "O3": "1 As at 1.70 Å, 2 Ca at 2.35 and 2.50 Å and 2 Fr at 3.33 and 3.49 Å"}, "shortest_distances_of_other_pairs_Å": {"Ca–Ca": 3.8, "Fr–As": 3.85}, "lowest_mixture_of_other_formulas": [{"formula": "Ca3(AsO4)2", "space_group": "R3", "share_of_atoms": 0.619, "formation_energy_eV_per_atom": -2.496, "structure_is_from": "the Materials Project"}, {"formula": "Fr3AsO4", "space_group": "Pnma", "share_of_atoms": 0.381, "formation_energy_eV_per_atom": -1.785, "structure_is_by_analogy": true}], "energy_above_that_mixture_meV_per_atom": 0}, "notes_on_the_results": {"notes": ["Through its 6 O, Ca shares edges with 2 Ca and 2 As, and corners with 2 As. Through its 4 O, As shares edges with 2 Ca, and corners with 2 Ca. That count leaves out Fr.", "The formation energy is relative to bcc Fr (a calculated form, as the solid has never been made), fcc Ca, black As (not its usual form) and O₂ molecules.", "The relaxed crystal is itself among the listed phases, one built by analogy with a form of CsCaAsO₄.", "No moments survive from a start with parallel spins.", "The band gap is direct, at Γ."]}, "run_times": {"relaxation_and_ground_state": ["The learned potential PET-MAD, first guess at the structure, which DFT may not use (14 atoms): 15 s on 4 vCPUs (Intel Xeon).", "r²SCAN single point, 4 runs (14 atoms): from 20 s (24 k-points) to 71 s (36 k-points, spin-polarised) on 4 vCPUs (Intel Xeon), summing to 3.4 min.", "r²SCAN single point (14 atoms, 160 k-points): 24 s on 16 vCPUs (Intel Xeon).", "r²SCAN relaxation, 2 runs (14 atoms, 36 k-points): 27 s (5 steps) and 38 s (12 steps) on 16 vCPUs.", "r²SCAN relaxation (14 atoms, 24 k-points, 5 steps): 79 s on 4 vCPUs (Intel Xeon).", "r²SCAN single point with band energies (14 atoms, 36 k-points, bands at 99 k-points): 9 s on 16 vCPUs (AMD EPYC).", "r²SCAN single point with band energies (14 atoms, 36 k-points, bands at 5 k-points): 32 s on 4 vCPUs (Intel Xeon).", "r²SCAN+SOC single point with band energies (14 atoms, 24 k-points, bands at 12 k-points): 24 s on 16 vCPUs (AMD EPYC).", "Together these used 54 vCPU-minutes."]}}